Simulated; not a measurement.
{"formula": "Ba2Nb15O32", "space_group": "R-3", "property": "magnetic moments under pressure", "method": {"name": "r²SCAN, from cells of slightly less and more volume with the shape and atoms relaxed, at 0 K", "program": "dft", "known_error": "In our tests of r²SCAN on three strongly magnetic metals, the net moment's fall with pressure was within 12% of the measured one in two of them, but three times too small in YFe₂, and in 29 crystals whose d ln m/d ln V was 1 or more, another meta-GGA found no magnetic order in half, and typically differed by a factor of two in the rest."}, "notes": ["The remaining notes are on the crystal's structure and ground state.", "Without a U, r²SCAN can turn an insulating oxide or halide with moments into a metal.", "r²SCAN can give a metal moments that are too large, or that the real one lacks, and can choose the wrong order."], "caution": "Some of these results are doubtful; see the notes after them.", "values": {"log_moment_slope_with_log_volume": null, "hydrostatic_bulk_modulus_GPa": 135}, "structure": {"cell": {"a": 7.804, "c": 35.6}, "sites": [["Ba", "6c", 0, 0, 0.3617], ["Nb", "3a", 0, 0, 0], ["Nb", "6c", 0, 0, 0.1393], ["Nb", "18f", 0.0233, 0.2167, 0.533], ["Nb", "18f", 0.0685, 0.4786, 0.4003], ["O", "6c", 0, 0, 0.238], ["O", "18f", 0.014, 0.2175, 0.0321], ["O", "18f", 0.031, 0.2328, 0.4316], ["O", "18f", 0.0577, 0.2344, 0.2934], ["O", "18f", 0.0622, 0.2353, 0.8959], ["O", "18f", 0.0705, 0.2396, 0.1668]], "relaxed_in": "r²SCAN", "starting_structure": "a calculated one from the Materials Project"}, "ground_state": {"method": "r²SCAN", "program": "dft", "energy_above_hull_meV_per_atom": 0, "magnetic_order": "ferromagnetic"}, "notes_on_the_results": {"notes": ["With 2% less and more volume (steps of 0.02 in ln V), and the shape and atoms relaxed, in the same magnetic order, the pressure changes by +2.80 and −2.59 GPa, which is a bulk modulus of 135 GPa. Each 1% of volume changes a by 0.30% and c by 0.41%.", "The moments are too weak for a slope, at 0.024 μB per atom. From the squeezed cell to the stretched one, the integral of the spin density's size is 0.022, 0.024 and 0.025 μB per atom.", "Its elastic constants didn't settle whether the structure is mechanically stable, and these results are for it with its symmetry kept.", "The remaining notes are on the crystal's structure and ground state.", "The ground state's Fermi level lies less than 0.1 eV above a gap of about 1.1 eV, with 1 electron between them for every 49 atoms."]}, "run_times": {"this_property": ["r²SCAN relaxation in a fixed cell, 5 runs (49 atoms, 196 k-points, spin-polarised): from 3.6 min (5 steps) to 8.7 min (10 steps) on 16 vCPUs (AMD EPYC), summing to 28 min."]}}